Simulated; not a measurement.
{"fragment": "TaBr5", "formula": "TaBr5", "covered_by": "H*, 21 in the cell, or 13.8 a nm²", "face": "TaSi₂(10-12)", "about": "Part of a network of reactions for the thermal atomic layer deposition of TaSi2 on itself. The slab was cut from the crystal at rev-vdW-DF2's lattice (a = 4.800, c = 6.586 Å), and is 7.6 Å thick, with its lowest 52% of atoms held and Si outermost. In rev-vdW-DF2 it had the lowest surface energy of 24 endings of 6 low-index faces that aren't polar, each in its smallest cell, at chemical potentials midway between those of the film's equilibria with its two neighbouring solids. In rev-vdW-DF2's tests of this slab with Cl, CO and an adatom, a finer k-mesh than the energies' moved an energy of adsorption by up to 0.009 eV (0.6%), a wider cell (where the site was the same) by 0.01 eV (0.7%), and more held layers by 0.06 eV (3.8%), where the percentages are of those energies' mean size.", "method": "Plane-wave PAW DFT in our DFT code. rev-vdW-DF2 made the structures and vibrations, from starts that learned potentials proposed, and r²SCAN+rVV10, optB88-vdW and RPBE are single points on those structures. optB88-vdW is close kin to rev-vdW-DF2, so their agreement shows little. RPBE has no dispersion, so it binds large fragments too weakly, to the slab and to each other. A star marks what is adsorbed. Energies are electronic, with no zero-point energy unless they say so. PET-MAD ran with D3 dispersion. The slab is Ta27Si60, with its lowest 45 atoms held, in a cell of 1.53 nm² by 27.5 Å, with a dipole correction. Its k-mesh is 2×2 shifted for structures and 3×3 shifted for energies, which are extrapolated from a Gaussian smearing of 0.2 eV. Each energy had a search for lower electronic states. rev-vdW-DF2's also tested for a magnet, and the other methods have spin only where it found one. In a bond or a structure the slab's atoms are marked (s) and the layer's (l), and z is from the slab's highest atom under the layer alone. Atoms count as bonded within 1.22 times the sum of their covalent radii plus 0.1 Å, and hollows of different stacking aren't told apart. Wavenumbers are with the slab held still, so by the reduced mass the stretch of a bond to one of its atoms is too low, by up to about half where that atom is much the lighter. The layer is held still too, so the stretch of a heavy atom's bond to one of its light atoms can be several times too low. The layer's copies are spectators, and whatever the equation names is added to them. Every structure has that same count, which stay whole on the slab but are arranged anew, and its energy is taken against the layer alone, as its own search arranged it, which needn't be the lowest way. What is added can squeeze the spectators into the rest of a small cell, which can cost more than on a wide face at this coverage. Only a metal atom that is added, bare or in a complex, may bond to spectators, and not if one of its ligands is their like. Any other bond to one counts as another species, and so as another step. Whether such a layer would form, or last at a process's temperature, isn't tested here.", "the_layer_alone_in_rev-vdW-DF2": {"copies_by_their_bonds": {"H to 1 Si and 1 Ta": 13, "H to 1 Si": 7, "H to 2 Ta": 1}}, "known_errors": ["Against 9 binding energies of H, O and small molecules on Ru, Rh and Ir, derived from measurements, the mean absolute error was 0.33 eV (29% of the mean size) in rev-vdW-DF2, 0.49 (43%) in r²SCAN+rVV10, 0.33 (29%) in optB88-vdW and 0.29 (25%) in RPBE. In rev-vdW-DF2, all of them were too strong. RPBE's error is mostly that of NH₃ and two alkanes, which it binds too weakly or not at all. In rev-vdW-DF2, 7 differences between them of over 0.2 eV (0.61 on average) were 25% off, and 100% had the right sign. So rev-vdW-DF2 missed our pass mark (0.2 eV and 25%, with differences under 50% off and 85% right in sign). Trends between faces are barely tested. No measured case had a halogen, a precursor or a large ligand, or was on Mo or a compound.", "In all 26 whole reactions that were checked against tabulated enthalpies (of metal halides, carbonyls and RuO₄), all four methods put the way from the gaseous precursor to the film too far uphill, by a mean 1.6 to 1.9 eV a molecule (47% to 57% of the mean size). Their spread doesn't show this error, and how it's shared among the steps is unknown.", "That check is of clean faces. Among spectators only two values were checked, water's binding among O on Ru and CO's barrier to burning among O on Rh (with 0.44 of a layer, against the measured 0.5), and the mean absolute error was 0.18 eV (20% of the mean size) in rev-vdW-DF2, 0.33 (37%) in r²SCAN+rVV10, 0.18 (21%) in optB88-vdW and 0.27 (30%) in RPBE. These are too few for a pass.", "A lower arrangement may exist. A fragment that is no step's reactant has seldom had such a start.", "Of 161 random states and tops on covered faces, a search twice as long from another seed found one lower by over 0.1 eV for 29 (18%), by 1.12 eV at most, and only a higher one for 25. It found one for 1 of the 2 that had none.", "In 14 random cases with no spin in the narrower cells, VASP's r²SCAN+rVV10 gave the saddles' heights over their two ends within 0.008 eV of this program's on average (1.0% of their mean size), and 0.04 eV at worst."], "search": "The learned potential PET-MAD relaxed 112 starts, and then 192 changes to the lowest. The starts brought the free molecule down onto the layer or into a hole in it, or took its poses from the clean face, so a lower form may lie behind a barrier. One more had DFT's state on the clean face, held while the spectators settled. Some were set aside, as it broke up (11 starts); one of the slab's atoms left its site (2 starts). Another learned potential relaxed the lowest again. DFT relaxed 7 of the proposed structures.", "reaction": "TaBr5(g) → TaBr5*", "its_energy_eV": {"covered": {"rev-vdW-DF2": -1.08, "r²SCAN+rVV10": -1.16, "optB88-vdW": -1.25, "RPBE": 0.24, "range": "1.49 eV, 160% of their mean size (0.17 eV without RPBE)", "signs": "differ, but only by RPBE's"}, "clean": {"rev-vdW-DF2": -2.17, "r²SCAN+rVV10": -2.22, "optB88-vdW": -1.99, "RPBE": -0.33}}, "rise_from_the_clean_face_eV": {"rev-vdW-DF2": 1.08, "r²SCAN+rVV10": 1.06, "optB88-vdW": 0.74, "RPBE": 0.57, "range": "0.51 eV, 59% of their mean size (0.34 eV without RPBE)", "signs": "agree"}, "entrance": "PET-MAD pressed the molecule through the layer onto the slab and lifted it off in several ways, and DFT relaxed only the highest point of the lowest one or two, with the height of its centre held and springs that keep its bonds from stretching far, which can raise it. A point whose layer then moved by over 0.8 Å is passed over, so the easiest way in may be lower. It lay 4.5 Å from the slab, and at -0.34 eV against the free molecule in rev-vdW-DF2. So no clear barrier over the gas was seen, but the potential may hide one further in. The layer moved by up to 0.3 Å in that relaxation, so a point further in may lie higher.", "in_rev-vdW-DF2": {"bonded": "no bond to the slab; Ta to a spectator's H", "bonded_on_the_clean_face": "Ta to 4 Si and 2 Ta; Br to 1 Si (×2); Br to 1 Ta (×2)", "bonds_to_the_slab_Å": "none, and the nearest contact is 3.55 Å", "own_bonds_Å": {"Ta1–Br2": 2.5, "Ta1–Br3": 2.49, "Ta1–Br4": 2.5, "Ta1–Br5": 2.5, "Ta1–Br6": 2.43}, "bader_charge_e": -0.13, "bader_charges_e": {"Ta1": 2.12, "Br2": -0.47, "Br3": -0.46, "Br4": -0.46, "Br5": -0.46, "Br6": -0.41}, "work_function_eV": {"the_layer_alone": 4.7, "with_it": 5.1}, "wavenumbers_cm-1": "13 18 22 36 42 48 53 76 80 99 101 108 121 179 220 226 230 258", "to_the_nearest_spectators_Å": ["Ta1–H(l) 2.00", "Br4–H(l) 2.85", "Br5–H(l) 2.92"], "structure_Å": "Ta1 0.00 0.00 3.09; Br2 0.49 2.43 2.73; Br3 -2.42 0.56 2.93; Br4 -0.62 -2.36 2.57; Br5 2.34 -0.52 2.39; Br6 0.27 -0.14 5.49; H(l) -0.13 0.09 1.10; H(l) 1.30 -3.28 0.69; H(l) 1.56 -1.27 -0.33"}, "notes": ["TaBr5* is bound differently on the clean face (Ta to 4 Si and 2 Ta; Br to 1 Si (×2); Br to 1 Ta (×2)), so the two faces' values are of unlike states."], "doubts": ["Some of these results are doubtful; see the notes after them."], "notes_on_the_results": {"doubts": ["On PET-MAD 12 of 112 starts of TaBr5* broke up, so it may split where it reaches the slab, as most of those starts put it in a ready hole in the layer. Its state is only the lowest that stayed whole.", "In rev-vdW-DF2 1 of 4 starts of TaBr5* on the clean face didn't stay as they were. The lowest of those became TaBr4* + Br*, 0.38 eV above the given state, which may be short-lived."]}, "run_times": ["a search for a fragment's layers with the learned potential PET-MAD (123 atoms): 3,215 s on 16 vCPUs (AMD EPYC).", "anneals by molecular dynamics, and relaxations with a learned potential, and not DFT (108 atoms): 115 s on one shared H100.", "relaxations with a learned potential, and not DFT, 2 runs (108 to 114 atoms): 1 to 2 s each on one shared H100.", "rev-vdW-DF2 relaxation of a slab in our DFT code, 11 runs (108 to 114 atoms): 78 to 1,089 s each on 16 vCPUs (AMD EPYC, Intel Xeon).", "rev-vdW-DF2 single point on a slab in our DFT code, with a search for lower electronic states, 5 runs (108 to 114 atoms): 32 to 520 s each on 16 vCPUs (AMD EPYC, Intel Xeon).", "a search for a fragment's poses with the learned potential PET-MAD (93 atoms): 1,384 s on 16 vCPUs (AMD EPYC).", "a search for a fragment's poses among spectators with the learned potential PET-MAD (114 atoms): 2,589 s on 16 vCPUs (Intel Xeon).", "a search for spectators' places around a held fragment with the learned potential PET-MAD (114 atoms): 411 s on 16 vCPUs (Intel Xeon).", "r²SCAN+rVV10 single point on a slab in our DFT code, with a search for lower electronic states, 3 runs (108 to 114 atoms): 228 to 387 s each on 16 vCPUs (AMD EPYC, Intel Xeon).", "optB88-vdW single point on a slab in our DFT code, with a search for lower electronic states, 3 runs (108 to 114 atoms): 111 to 130 s each on 16 vCPUs (AMD EPYC, Intel Xeon).", "RPBE single point on a slab in our DFT code, with a search for lower electronic states, 3 runs (108 to 114 atoms): 64 to 199 s each on 16 vCPUs (AMD EPYC, Intel Xeon).", "rev-vdW-DF2 force constants of an adsorbate by finite differences in our DFT code (114 atoms): 1,527 s on 16 vCPUs (Intel Xeon).", "rev-vdW-DF2 relaxation with a molecule's height held in our DFT code, with the learned potential PET-MAD choosing the steps, 2 runs (114 atoms): 258 to 367 s each on 16 vCPUs (Intel Xeon)."]}